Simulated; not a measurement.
{"formula": "K3SmTb2S6", "space_group": "C2/m", "property": "orbital make-up of the electronic states", "method": {"name": "r²SCAN+rVV10, with Löwdin's projections of the states", "program": "our DFT code", "known_error": "In our tests on 61 crystals, our DFT code and VASP agreed within 0.05 eV on a centre and 1 point on a share nine times in ten, but another choice of orbitals often changes a share by 10 to 60% of itself, and typically moves a centre by 0.1 eV, or by 0.3 for an early metal's d and 0.7 for a metal's p."}, "notes": ["Our DFT code projects the states on free atoms' orbitals, made orthogonal by Löwdin's method, and our own script averages over energy, so counts and shares are approximate.", "A shell's centre is the mean energy of the middle 80% of its filled states, over all its element's atoms, and its marks are the means around their 10% and 90% points. Its count includes its share of the bonds, so a formally empty shell has one too.", "Energies are from the valence-band top, and states are counted down to −17 eV. A shell may have gaps between its marks, so its centre is a mean and needn't be a level. Weight in a distant band can pull a mark far out, and the centre too.", "The shares of the highest filled and the lowest empty state are means over any states that are degenerate with them. Those within 0.3 eV can differ, since a flatter band nearby can outweigh that state.", "The rest of the states lies in shells that aren't named, such as most elements' outer s, or in no orbital, as between the atoms. Most metals' empty p shells aren't projected on, so their neighbours' counts and shares take in part of that weight.", "The d shells of Sm and Tb are wide enough to take in part of the neighbours' states, so their weight in the filled states can be too high.", "The remaining notes are on the crystal's structure and ground state.", "Sm and Tb are calculated as trivalent, with their 4f electrons held in the core, so those moments and levels are left out. Their PAW files are pslibrary's, regenerated with an added f projector that was set by agreement with VASP.", "Sm's empty 4f level may really lie below the conduction band, and narrow the gap.", "The gap in r²SCAN+rVV10 is usually too narrow, unless a real 4f level lies inside it."], "structure": {"cell": {"a": 7.034, "b": 12.186, "c": 7.642, "beta": 107.88}, "sites": [["K", "2a", 0, 0, 0], ["K", "4g", 0, 0.334, 0], ["Sm", "2d", 0, 0.5, 0.5], ["Tb", "4h", 0, 0.1668, 0.5], ["S", "4i", 0.2312, 0, 0.7061], ["S", "8j", 0.2375, 0.3312, 0.7062]], "relaxed_in": "r²SCAN+rVV10", "starting_structure": "a calculated one from the Alexandria database"}, "values": {"filled_shells": {"K 3p": {"electrons_per_atom": 6.0, "centre_eV": -12.68, "lower_mark_eV": -12.9, "upper_mark_eV": -12.3}, "Sm 5d": {"electrons_per_atom": 1.8, "centre_eV": null, "lower_mark_eV": null, "upper_mark_eV": -1.1}, "Tb 5d": {"electrons_per_atom": 1.8, "centre_eV": null, "lower_mark_eV": null, "upper_mark_eV": -1.1}, "S 3p": {"electrons_per_atom": 4.9, "centre_eV": -1.4, "lower_mark_eV": -2.5, "upper_mark_eV": -0.5}}, "shares_within_0.3_eV_of_the_valence_band_top_percent": {"S 3p": 96, "Tb 5d": 1, "Sm 5d": 1, "the rest": 2}, "shares_within_0.3_eV_of_the_conduction_band_bottom_percent": {"Tb 5d": 46, "Sm 5d": 28, "S 3p": 9, "the rest": 17}, "shares_of_the_highest_filled_state_percent": {"S 3p": 99, "the rest": 1}, "shares_of_the_lowest_empty_state_percent": {"Tb 5d": 47, "Sm 5d": 28, "S 3p": 7, "the rest": 18}}, "ground_state": {"method": "r²SCAN+rVV10", "program": "our DFT code", "energy_above_hull_meV_per_atom": 1, "magnetic_order_without_4f_moments": "none"}, "notes_on_the_results": {"notes": ["Part of Sm 5d lies far down, among the s bands, which pull its lower mark down to −11.0 eV, and can pull its centre too, which comes out at −2.72 eV, so neither is given as a value.", "Part of Tb 5d lies far down, among the s bands, which pull its lower mark down to −11.0 eV, and can pull its centre too, which comes out at −2.78 eV, so neither is given as a value.", "The highest energy at which K 3p holds most of the states is −12.54 eV, and the next band begins 0.75 eV above that."]}, "run_times": {"this_property": ["Our DFT code, r²SCAN+rVV10 single point with density of states (12 atoms, 100 k-points, 800-point k-mesh for the density of states): 56 s on 16 vCPUs (Intel Xeon)."]}}